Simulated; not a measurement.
{"formula": "TiRuRhGa", "space_group": "F-43m", "property": "lattice thermal conductivity", "of": {"temperature_K": 300}, "method": {"name": "the phonons' Boltzmann equation with three-phonon, four-phonon and isotope scattering but none by electrons, and wave-like tunnelling between branches, on forces from r²SCAN", "program": "The DFT code, phono3py 4.13 and FourPhonon 1.3, with our own scripts for the force constants", "known_error": "In our test of r²SCAN near 300 K on 44 crystals that are bonded in three dimensions, it lay typically 13% above single crystals' measured values and 50% above polycrystals', and one in ten was off by a factor of 2. None of those was a metal or a magnet, or held hydrogen."}, "notes": ["The conductivity is a mean over directions, for the perfect lattice as it is at 0 K, whether or not that survives to this temperature.", "The force constants were fitted to the forces in 84 randomly displaced supercells, without the long-range forces of Born charges, which need a gap.", "In r²SCAN the crystal has no gap, or one of under 0.1 eV. Heat that electrons carry, which is most of a good metal's, is left out, and so is their scattering of phonons. In our test, InAs, InSb and black phosphorus, whose calculated gaps are under 0.1 eV, came within 13% of their measured conductivities. Cu, TiC and θ-TaN came within 15% of the lattice's part in published calculations that have that scattering, but W was 4 times as high. Al was about 2 to 3.5 times as high as published even without it. TiN, HfN, TaC and NbC, which were checked for their high values, were 4 to 9 times as high as published lattice parts.", "The strongest bonds set the cubic forces' share, which says little of a loosely held atom.", "The carriers' medians are weighted by the heat that each mode carries, and that of the free path needn't be the product of the other two. These medians follow whichever modes still carry the heat, so more scattering can raise them.", "Branches are counted from the lowest at each wavevector.", "The phonons' mesh has 3,375 wavevectors, and a listed mode's share of the heat is that of all its equivalent wavevectors together. The modes nearest Γ also stand for the longer waves that the mesh misses, so their shares, and those of the lowest frequencies, depend on the mesh.", "The grains' walls are taken to scatter every phonon.", "The crystal is taken as perfectly ordered, and any mixing of its elements on one kind of site, as in a solid solution, would usually lower the conductivity, and greatly if their masses differ widely.", "The heat capacity and the diffusivity too are the vibrations' alone.", "The supercells' electrons are smeared by 0.2 eV, which weakens any anomaly that comes from the Fermi surface.", "Wavevectors q are in the reciprocal axes of the conventional cell."], "values": {"conductivity_W_per_m_K": 25, "isotopically_pure_conductivity_W_per_m_K": 28, "conductivity_in_100_nm_grains_W_per_m_K": 17, "frequency_below_which_heat_is_carried_in_100_nm_grains_cm-1": {"50%": 138, "90%": 213}, "percent_of_heat_by_the_lowest_three_branches_in_100_nm_grains": 61, "lattice_thermal_diffusivity_mm2_per_s": 9.1, "isochoric_heat_capacity_MJ_per_m3_K": 2.75, "heat_carriers": {"median_free_path_nm": 32, "median_speed_km_per_s": 2.7, "median_lifetime_ps": 13, "percent_of_heat_capacity_that_carries_half_the_heat": 6.3}, "frequency_below_which_heat_is_carried_cm-1": {"50%": 129, "90%": 206}, "percent_of_heat_by_frequency_cm-1": {"0 to 25": 3, "25 to 50": 9, "50 to 75": 9, "75 to 100": 11, "100 to 125": 14, "125 to 150": 16, "150 to 175": 14, "175 to 200": 11, "200 to 225": 9, "over 225": 4}, "percent_of_heat_by_branch": {"1": 20, "2": 21, "3": 28, "4": 9, "5": 6, "6": 4, "7 to 12": 13}, "modes_that_carry_the_most_heat": [{"branch": 3, "at": "q = (1/15, 1/15, 1/15)", "equivalent_wavevectors": 8, "frequency_cm-1": 40, "speed_km_per_s": 6.2, "lifetime_ps": 49, "percent_of_heat": 2.4}, {"branch": 3, "at": "q = (1/5, 1/15, 1/15)", "equivalent_wavevectors": 24, "frequency_cm-1": 75, "speed_km_per_s": 5.8, "lifetime_ps": 22, "percent_of_heat": 2.0}, {"branch": 3, "at": "q = (2/15, 0, 0)", "equivalent_wavevectors": 6, "frequency_cm-1": 46, "speed_km_per_s": 6.1, "lifetime_ps": 58, "percent_of_heat": 1.9}, {"branch": 3, "at": "q = (1/3, 1/5, 1/15)", "equivalent_wavevectors": 48, "frequency_cm-1": 127, "speed_km_per_s": 4.9, "lifetime_ps": 14, "percent_of_heat": 1.6}, {"branch": 2, "at": "q = (1/15, 1/15, 1/15)", "equivalent_wavevectors": 8, "frequency_cm-1": 22, "speed_km_per_s": 3.4, "lifetime_ps": 98, "percent_of_heat": 1.5}, {"branch": 1, "at": "q = (1/15, 1/15, 1/15)", "equivalent_wavevectors": 8, "frequency_cm-1": 22, "speed_km_per_s": 3.4, "lifetime_ps": 98, "percent_of_heat": 1.5}, {"branch": 3, "at": "q = (2/15, 2/15, 0)", "equivalent_wavevectors": 12, "frequency_cm-1": 65, "speed_km_per_s": 6.0, "lifetime_ps": 26, "percent_of_heat": 1.5}, {"branch": 3, "at": "q = (1/5, 1/5, 1/15)", "equivalent_wavevectors": 24, "frequency_cm-1": 97, "speed_km_per_s": 5.6, "lifetime_ps": 17, "percent_of_heat": 1.3}], "heat_capacity_weighted_anharmonic_linewidth_percent_of_frequency": 0.3, "cubic_forces_at_classical_thermal_displacements_percent_of_harmonic": 11, "four_phonon_percent_of_heat_carrying_phonons_scattering": 10, "tunnelling_percent_of_conductivity": 0}, "structure": {"cell": {"a": 6.054}, "sites": [["Ti", "4a", 0, 0, 0], ["Ru", "4c", 0.25, 0.25, 0.25], ["Rh", "4d", 0.75, 0.75, 0.75], ["Ga", "4b", 0.5, 0.5, 0.5]], "relaxed_in": "r²SCAN", "starting_structure": "a calculated one from the Alexandria database"}, "ground_state": {"method": "r²SCAN", "program": "dft", "energy_above_hull_meV_per_atom": 0, "magnetic_order": "none"}, "notes_on_the_results": {"notes": ["The conductivity would be 15% higher without four-phonon scattering, and unchanged in the relaxation-time approximation.", "Our own correction for the longest sound waves, which phono3py's mesh samples poorly, gives 5% of the conductivity.", "By the fitted force constants, the lowest optical mode at Γ is 212 cm⁻¹, with 74% of its kinetic energy on Ga and 21% on Rh; and the lowest mode of the waves that double the cell, at X, is 140 cm⁻¹, moving the atoms mostly across the wavevector, with 42% of its kinetic energy on Ga, 38% on Rh and 15% on Ru. A mode can be low because its atoms are heavy, so these shares needn't show which atom is held most loosely.", "A separate calculation of its harmonic spectrum, by frozen waves, found no imaginary mode at its own wavevectors."]}, "run_times": {"this_property": ["Drawing of randomly displaced supercells: 1 s on 4 vCPUs (Intel Xeon).", "r²SCAN single point, 80 runs: from 10 s (16 atoms, 96 k-points) to 42 s (32 atoms, 90 k-points) on 16 vCPUs, summing to 26 min.", "r²SCAN single point, 8 runs (16 atoms): from 16 s to 28 s (both of those: 4×4×4 k-mesh) on 4 vCPUs (AMD EPYC), summing to 3.1 min.", "phono3py and FourPhonon, phonon Boltzmann transport with three-phonon scattering and randomly sampled four-phonon processes, after a fit of force constants to given forces (4 atoms, 3,375 three-phonon q-points): 2.0 min on 16 vCPUs (AMD EPYC).", "Together these used 7.7 vCPU-hours."]}}